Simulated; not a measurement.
{"formula": "ZnS", "space_group": "P6_3mc", "property": "a calculation that gave no result", "of": {"calculation": "a search for hops in a learned potential", "settings": {"ion": "S", "by": "interstitial"}}, "method": {"name": "a search for hops in a learned potential, for the crystal as relaxed in r²SCAN", "program": "UPET 0.3.1, and the DFT code"}, "notes": ["The remaining notes are on the crystal's structure and ground state.", "The gap in r²SCAN is typically 20 to 30% too narrow, by our tests."], "structure": {"cell": {"a": 3.81, "c": 18.689}, "sites": [["Zn", "2a", 0, 0, 0], ["Zn", "2b", "1/3", "2/3", 0.1668], ["Zn", "2b", "1/3", "2/3", 0.8332], ["S", "2a", 0, 0, 0.1251], ["S", "2b", "1/3", "2/3", 0.2916], ["S", "2b", "1/3", "2/3", 0.9581]], "relaxed_in": "r²SCAN", "starting_structure": "a calculated one from the Materials Project"}, "ground_state": {"method": "r²SCAN", "program": "dft", "energy_above_hull_meV_per_atom": 0, "magnetic_order": "none"}, "notes_on_the_results": {"notes": ["No barrier is given for interstitial S, since the search in the learned potential failed to reach the saddle of a hop that may decide the barrier, and a second search, in PET-OMat, gave no sound path either. So DFT had no sound path to calculate. The search ran in the learned potential PET-MAD, in a supercell of 108 atoms that repeats every 11.4 Å, with the crystal's lattice held. The interstitial and its saddles were then relaxed again in a cell of 324 atoms (19.8 Å), whose energies are given. The potential has no notion of charge. The interstitial can rest in several forms. Form A is a pair of S atoms 2.05 Å apart that share one S1 site. Form B, which is 0.09 eV higher, is a pair of S atoms 2.04 Å apart that share one S1 site. Form C, which is 0.22 eV higher, is a pair of S atoms 2.08 Å apart that share one S2 site. Form D, which is 0.20 eV higher, is a pair of S atoms 2.04 Å apart that share one S3 site. Energies are counted from the interstitial's lowest form. The interstitial's lowest hops are one from form A to form B, of 1.23 Å, with its saddle at 0.09 eV; one from form D to form D, of 0.99 Å along a, at 0.22 eV; one from form C to form C, of 1.52 Å along ⟨2 −1 0⟩, at 0.24 eV; one from form D to form D, of 0.85 Å along a, at 0.29 eV; one from form B to form B, of 1.47 Å along ⟨2 −1 0⟩, at 0.34 eV. Of 40 candidate hops, 26 were followed to a saddle, and 14 of those proved to be several hops in a row. As the potential relaxes them, without DFT, the hops that it followed to a saddle cross the crystal in the ab plane at 0.50 eV, which is at best an upper limit. That figure doesn't count as a value. Halfway along, and roughly relaxed by the potential in the smaller cell, one hop whose saddle wasn't reached lies at 0.52 eV. The search broke down there, so that is no result. Its band had its highest image at 7.70 eV when given up, which is no result either. The search was then repeated with PET-OMat as the potential. As the potential relaxes them, without DFT, the hops that it followed to a saddle cross the crystal in the ab plane at 0.42 eV, which is at best an upper limit. That figure doesn't count as a value. Halfway along, and roughly relaxed by the potential in the smaller cell, one hop whose saddle wasn't reached lies at 0.25 eV. The search broke down there, so that is no result. Its band had its highest image at 4.36 eV when given up, which is no result either. Every barrier, place, length and energy here, but the perfect crystal's, comes from structures that the learned potential relaxed and DFT didn't. Fixed settings of the search for hops, unless a run says otherwise: BFGS relaxes the defect's forms to 0.015 eV/Å or for 150 steps, whichever comes first. Each hop is first relaxed halfway along, in up to 5 of the roomiest ways past the atoms in between. Only hops that may bear on a barrier, and a few more, get a band, by one of those ways. Another way gets one only if its middle lies below that band's top, so a lower way can be missed. A band starts with 5 to 9 images between its ends, and has springs of 1 eV/Å² and the improved tangent. FIRE moves it to 0.3 eV/Å or for 25 steps, and then, with its top image climbing and looser limits for the others, to 0.04 eV/Å or for 80 steps. A band that passes a resting place is split there. A top image that hasn't settled is then moved on its own, by BFGS. A hop is given up if its ends relax to other places, if over 0.12 eV/Å is left on its top image, or if an atom jumps over 2.2 Å between images. In a larger cell BFGS relaxes each form and saddle to 0.01 eV/Å or for 110 steps, with a saddle kept from moving along its band. Any band still running 120 minutes into the search is stopped, and so is any relaxation at 180 minutes. Within one search, any second potential only recalculates the energies, with no atom moved, and its figures aren't given here."]}, "run_times": {"this_calculation": ["The learned potential PET-MAD, relaxations and nudged elastic bands for an interstitial's hops, then single points of the smaller cell in PET-OMat (109 atoms, at least 26 paths, minima and saddles relaxed again with 325 atoms): 40 min on 16 vCPUs (AMD EPYC).", "The learned potential PET-OMat, relaxations and nudged elastic bands for an interstitial's hops, then single points of the smaller cell in PET-MAD (109 atoms, at least 28 paths, minima and saddles relaxed again with 325 atoms): 59 min on 16 vCPUs (AMD EPYC).", "Together these used 27 vCPU-hours."]}}